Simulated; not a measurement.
{"formula": "Ag3AsSe4", "space_group": "I-42m", "property": "surface energy and work function", "of": {"face": "(1 1 0)", "terminations": ["Se, with 2 Ag at 0.18 Å beneath it as cut", "AgAsSe2, with Se at 1.93 Å beneath it as cut"]}, "method": {"name": "r²SCAN+rVV10 on a slab", "program": "dft", "known_error": "In our r²SCAN tests, work functions were 0.2 eV too low on average and up to 0.7 (37 faces of 16 crystals), and five elements' mean surface energies within 21% of measurement; compounds' are untested."}, "notes": ["The surface stress is rough: in our test on one face of a metal, it went from 0.8 to 1.9 N/m with the mesh and the thickness.", "The cut breaks 6.2 Ag–Se (2.60 to 2.67 Å) and 2.1 As–Se (2.37 Å) bonds per nm², for the two new faces together.", "The slab's two sides differ, so its energy and stress are their means, and any pair of numbers is in the order of the terminations.", "The slab is bare and stoichiometric. A learned potential (PET-OMat) chose its cut and starting positions, from which r²SCAN+rVV10 relaxed it, with its middle held. A reconstruction may have been missed, and no other thickness was tried.", "The remaining notes are on the crystal's structure and ground state.", "r²SCAN+rVV10 puts Cu's and Ag's filled d levels too high, so such a compound's gap is typically 0.6 to 1.1 eV too narrow, and can close."], "caution": "Some of these results are doubtful; see the notes after them.", "structure": {"cell": {"a": 5.969, "c": 11.518}, "sites": [["Ag", "2a", 0, 0, 0], ["Ag", "4d", 0, 0.5, 0.25], ["As", "2b", 0, 0, 0.5], ["Se", "8i", 0.2289, 0.2289, 0.3814]], "relaxed_in": "r²SCAN+rVV10", "starting_structure": "a guess, made by putting other elements into another crystal's structure, and relaxing or resizing it with learned potentials", "slab": {"atoms": 24, "thickness_A": 12.7, "surface_cell": {"a": 7.14, "b": 7.14, "gamma": 107.5}}}, "values": {"mean_surface_energy_J_per_m2": 0.42, "work_function_eV": [5.84, 5.81], "mean_tensile_surface_stress_averaged_over_directions_N_per_m": 1.1, "outer_atoms_move_out_from_slab_middle_A": [{"Se": 0.33}, {"Ag": -0.62, "As": 0.09, "Se": 0.14}]}, "ground_state": {"method": "r²SCAN+rVV10", "program": "dft", "energy_above_hull_meV_per_atom": 58, "magnetic_order": "none"}, "notes_on_the_results": {"notes": ["Relaxing moves Ag atoms by up to 1.0 Å, so the values are of a face that has rearranged, and may no longer end as it was cut.", "Another cut of this face, which the learned potential puts about as low or lower, wasn't calculated to the end or failed a check.", "The remaining notes are on the crystal's structure and ground state.", "Another structure of this formula, one built by analogy with a form of Ag₃PSe₄, in space group Pmn2_1, lies 19 meV per atom below the crystal."]}, "run_times": {"this_property": ["The learned potential PET-OMat, first guess at the structure, which DFT may not use (8 atoms): 10 s on 4 vCPUs (AMD EPYC).", "The learned potential PET-OMat, screening and relaxations of candidate slabs, 3 runs (at most 112 atoms): from 62 s (1 face) to 8.3 min (13 faces) on 16 vCPUs, summing to 11 min.", "r²SCAN+rVV10 relaxation in a fixed cell, 4 runs (cell with vacuum): from 61 s (24 atoms, 49 k-points, 5 steps) to 3.2 min (48 atoms, 21 k-points, 8 steps) on 16 vCPUs (AMD EPYC), summing to 8.4 min.", "r²SCAN+rVV10 single point, 7 runs: from 23 s (8 atoms, 1,024 k-points) to 2.9 min (48 atoms, 50 k-points, cell with vacuum) on 16 vCPUs (AMD EPYC), summing to 10 min.", "r²SCAN+rVV10 single point with band energies (24 atoms, 100 k-points, bands at 28 k-points, cell with vacuum): 1.7 min on 16 vCPUs (AMD EPYC).", "Together these used 8.4 vCPU-hours.", "These runs were for 4 cuts of its faces together."]}}